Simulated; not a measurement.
{"formula": "RbOH·H2O", "space_group": "Cmc2_1", "property": "point defect", "of": {"defect": "Ca on Rb's site"}, "method": {"name": "HSE06 supercell at one k-point, with the atoms held where r²SCAN left them after a search in PBEsol, and corrected for its size", "program": "VASP 6.6.1, with our DFT code for the band gap and the permittivities, and pydefect 0.10.1 for the correction"}, "notes": ["Charges from +1 to −1 were calculated, in a supercell of 72 atoms whose images lie 10.3 Å apart. There, at one mean-value k-point, away from Γ, VASP relaxed eleven defect structures with PBEsol, and then, with r²SCAN, the best at each charge that the defect held. A relaxation stops, often at its first step in the second functional, once it is predicted to gain under 4 meV more in the first or 8 meV in the second, and that gain is counted. One that runs out of steps may have up to 50 meV left. The size correction (after Kumagai and Oba) uses a static permittivity of 5.1 to 8.0 by axis.", "Only the nearest neighbours are listed, so longer bonds may be left out.", "The remaining notes are on the crystal's structure and ground state.", "The gap in r²SCAN is typically 20 to 30% too narrow, by our tests."], "caution": "Some of these results are doubtful; see the notes after them.", "structure": {"cell": {"a": 4.225, "b": 10.909, "c": 5.973}, "sites": [["Rb", "4a", 0, 0.1526, 0], ["O", "4a", 0, 0.1592, 0.4905], ["O", "4a", 0, 0.4666, 0.1015], ["H", "4a", 0, 0.4892, 0.2582], ["H", "8b", 0.1914, 0.1088, 0.5355]], "relaxed_in": "r²SCAN", "starting_structure": "a calculated one from the Materials Project"}, "values": {"host_band_gap_eV": 6.14, "stable_charges": [1, 0], "transition_levels": [{"charges": "+1/0", "above_valence_band_eV": 5.99, "below_conduction_band_eV": 0.15, "kind": "shallow donor"}]}, "ground_state": {"method": "r²SCAN", "program": "our DFT code", "energy_above_hull_meV_per_atom": 0, "magnetic_order": "none"}, "notes_on_the_results": {"notes": ["VASP then ran HSE06 on four of the defect's structures and on the perfect cell, with the atoms held. Those are the states that were stable in r²SCAN or might become so, and the hybrid hasn't tested any other charge. The valence-band top is the perfect cell's highest level, moved by r²SCAN's step from its k-point to the true top, and the gap of 6.1 eV is HSE06's by our DFT code.", "As the Fermi level rises through the gap, the defect's charge goes from +1 to 0. (+1/0) is shallow: no deeper state of its electron was found, and a hydrogen-like model with a calculated band mass of 0.45 free-electron masses binds it by roughly 0.15 eV. No negative state was found to be stable in the gap (though the crossing (+1/−1) lies only 0.18 eV inside the conduction band).", "Counting from the valence-band top, the study from r²SCAN's energies, in the same gap, has (+1/0) shallow, about 0.15 eV from the conduction-band bottom by a hydrogen-like model.", "At a charge of +1, it has 8 O at 2.41 to 3.56 Å and 10 H at 2.76 to 3.03 Å, where Rb had 12 H at 2.92 to 3.33 Å and 10 O at 2.93 to 3.48 Å (of which 2 O are now 3.75 Å away and 2 H are now 3.26 Å away), and one O atom has moved 0.9 Å towards the defect's site.", "At a charge of 0 and −1 at least one starting structure didn't settle, or rearranged the whole cell, and is left out. At a charge of −1 the extra electrons spread widely from each of the search's usual starting structures that settled in PBEsol, whose conduction band lies too low. So four distorted starting structures were relaxed again at a k-point where that band lies 0.95 eV higher. The lowest structure that kept those electrons localised was relaxed in r²SCAN at the usual k-point, and kept them there too.", "These further numbers aren't settled. Another state at a charge of 0 isn't counted, since a carrier has a wide orbital, which in so small a cell gains too much by exchange with itself. If it is counted, then by HSE06's own states, at +1, 0 and −1, (+1/0) lies 0.06 eV below the conduction-band bottom. The energy of so spread an electron depends on the cell. At its one k-point, the perfect crystal's lowest empty level lies 0.56 eV above the conduction-band bottom, and the electron gains up to 0.16 eV by exchange with itself.", "A shallow level's depth isn't the hybrid's own, since the model takes its mass and permittivity from the study in r²SCAN. HSE06 often makes so wide a gap too narrow, by a few tenths of an eV or, in the widest, by over 2 eV, so levels may lie further from one edge or both than is given, and one just inside the true gap may be missed.", "Another form of this crystal is 1 meV per atom lower, so this one may be unstable to a distortion that this supercell can't hold."], "on_the_method": {"known_error": "Twenty donors' levels were 0.13 eV from measured ones on average, but the eight deeper than 0.1 eV were 0.3 off and the worst 1.2."}}, "run_times": {"this_property": ["Our DFT code, r²SCAN single point (12 atoms, 80 k-points): 7 s on 4 vCPUs (Intel Xeon).", "Our DFT code, HSE06 single point with band energies (12 atoms, 48 k-points, bands at 1 k-point): 20 s on 16 vCPUs (Intel Xeon).", "Our DFT code, r²SCAN single point with band energies (12 atoms, 144 k-points, bands at 4 k-points): 13 s on 4 vCPUs (Intel Xeon).", "Our DFT code, r²SCAN DFPT Γ-point phonons, permittivity and Born charges with their ground state (12 atoms, 80 k-points, further k-points of its own for the field's response): 17 s on 16 vCPUs (AMD EPYC).", "pydefect, finite-size charge corrections, 13 runs: 2 to 3 s each on 4 vCPUs, summing to 32 s.", "Its runs, timed or not, include those on the perfect crystal, and the semilocal search for the defect's structures."]}}